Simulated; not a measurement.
{"formula": "K2PaF7", "space_group": "C2/c", "property": "dielectric response", "method": {"name": "r²SCAN perturbation theory, at 0 K", "program": "dft", "known_error": "In our tests against measurements, in r²SCAN, electronic permittivities under 5, in transition metals' compounds, were typically 10% off (4 crystals), and static ones under 20 were 4% off (85, mostly measured at room temperature), but no tested crystal had Pa or a heavier actinide."}, "notes": ["The indices and the reflectance, at normal incidence, hold well below the gap and above the vibrations, and the polarisability is by Clausius and Mossotti's relation. A single permittivity is a mean over directions, and the single index and the reflectance follow from the mean electronic permittivity. The principal indices are listed lowest first, and the birefringence is their spread.", "Tensors have x along a and y in the plane of a and b, and a Born tensor is that of the atom at its site's listed position, with a row for each direction of the field. An element's sites are numbered in the structure's order.", "The listed frequencies are harmonic, at Γ and transverse, with each degenerate set given once. Stability away from Γ wasn't calculated.", "The values leave out spin–orbit coupling.", "The remaining notes are on the crystal's structure and ground state.", "Few compounds of Pa have been made, so a missing competing phase is likelier than usual.", "Where empty 5f levels set the gap, that in r²SCAN can be far narrower than a hybrid functional's, and we haven't tested it against measurement.", "With spin–orbit coupling a gap in r²SCAN is usually too narrow, so it needn't be nearer the real one than the gap without."], "structure": {"cell": {"a": 13.697, "b": 6.71, "c": 8.14, "beta": 125.32}, "sites": [["K", "8f", 0.1758, 0.008, 0.2479], ["Pa", "4e", 0, 0.5243, 0.25], ["F", "4e", 0, 0.8516, 0.25], ["F", "8f", 0.0766, 0.3647, 0.068], ["F", "8f", 0.1142, 0.2768, 0.4342], ["F", "8f", 0.1783, 0.3828, 0.8539]], "relaxed_in": "r²SCAN", "starting_structure": "a measured one from the Crystallography Open Database"}, "values": {"static_permittivity": 11.3, "electronic_permittivity": 2.37, "ionic_permittivity": 8.91, "refractive_index": 1.54, "principal_refractive_indices": [1.526, 1.535, 1.555], "birefringence": 0.029, "reflectance_below_the_gap": 0.045, "electronic_polarisability_Å3_per_formula_unit": 11.4, "static_permittivity_tensor": [[11.2, 0, -2.6], [0, 6.89, 0], [-2.6, 0, 15.7]], "electronic_permittivity_tensor": [[2.37, 0, -0.03], [0, 2.33, 0], [-0.03, 0, 2.4]], "born_charges_e": [{"site": "K", "mean": 1.25, "tensor": [[1.28, 0.07, 0.04], [0.02, 1.3, -0.01], [0.07, -0.03, 1.18]]}, {"site": "Pa", "mean": 5.81, "tensor": [[5.84, 0, -0.31], [0, 5.42, 0], [-0.4, 0, 6.17]]}, {"site": "F1", "mean": -1.15, "tensor": [[-0.79, 0, 0.03], [0, -1.98, 0], [0, 0, -0.68]]}, {"site": "F2", "mean": -1.27, "tensor": [[-1.13, 0.15, 0.64], [0.17, -0.8, 0.14], [0.62, 0.19, -1.88]]}, {"site": "F3", "mean": -1.16, "tensor": [[-0.85, 0.36, -0.18], [0.37, -1.46, 0.55], [-0.18, 0.59, -1.18]]}, {"site": "F4", "mean": -1.15, "tensor": [[-1.83, 0.34, -0.37], [0.35, -0.77, 0.13], [-0.31, 0.13, -0.86]]}], "infrared_active_frequencies_cm-1": [65, 86, 90, 106, 110, 122, 129, 140, 156, 157, 179, 188, 199, 209, 237, 249, 256, 292, 295, 300, 350, 354, 372, 383, 398, 410, 543], "permittivity_that_each_adds": [1.74, 0.04, 0.03, 3.01, 0.28, 0.4, 0.63, 0.25, 0.15, 0.27, 0.06, 0.4, 0.05, 0.2, 0.05, 0.07, 0.09, 0.04, 0.0, 0.04, 0.28, 0.02, 0.14, 0.04, 0.27, 0.38, 0.0], "other_optical_frequencies_cm-1": [61, 61, 71, 88, 98, 105, 111, 128, 137, 150, 156, 160, 167, 180, 202, 207, 208, 253, 266, 274, 307, 329, 343, 368, 373, 385, 395, 401, 445, 529], "highest_polar_longitudinal_frequency_cm-1": 543}, "ground_state": {"method": "r²SCAN", "program": "dft", "energy_above_hull_meV_per_atom": 0, "magnetic_order": "none"}, "notes_on_the_results": {"notes": ["Of the 8.91 that the ions add to the mean permittivity, 3.01 comes from the vibration at 106 cm⁻¹ (kinetic energy 85% F) and 1.74 from that at 65 cm⁻¹ (58% F and 39% K). The polar vibrations' mean frequency, weighted by what each adds and taken over inverse squares, is 103 cm⁻¹.", "The lowest optical vibration's kinetic energy is 58% Pa, 29% F and 13% K, and the highest one's 100% F.", "The structure's symmetry forbids piezoelectricity."]}, "run_times": {"this_property": ["r²SCAN DFPT Γ-point phonons, permittivity and Born charges with their ground state (20 atoms, 36 k-points): 10 min on 16 vCPUs (AMD EPYC)."]}}